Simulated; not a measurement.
{"formula": "Al4C2SeS", "space_group": "I-4", "property": "point defect", "of": {"defect": "N on C's site", "site": ["C", "2a", 0, 0, 0]}, "method": {"name": "HSE06 supercell at one k-point, with the atoms held where r²SCAN left them after a search in PBEsol, and corrected for its size", "program": "VASP 6.6.1, with our DFT code for the band gap and the permittivities, and pydefect 0.10.1 for the correction", "known_error": "Twenty donors' levels were 0.13 eV from measured ones on average, but the eight deeper than 0.1 eV were 0.3 off and the worst 1.2."}, "notes": ["Only the nearest neighbours are listed, so longer bonds may be left out.", "A shallow level's depth isn't the hybrid's own, since the model takes its mass and permittivity from the study in r²SCAN.", "The remaining notes are on the crystal's structure and ground state.", "The gap in r²SCAN is typically 20 to 30% too narrow, by our tests."], "caution": "Some of these results are doubtful; see the notes after them.", "values": {"host_band_gap_eV": 2.29, "stable_charges": [1, 0], "transition_levels": [{"charges": "+1/0", "above_valence_band_eV": 2.24, "below_conduction_band_eV": 0.04, "kind": "shallow donor"}]}, "structure": {"cell": {"a": 5.099, "c": 9.741}, "sites": [["Al", "8g", 0.1685, 0.2448, 0.1273], ["C", "2a", 0, 0, 0], ["C", "2c", 0, 0.5, 0.25], ["Se", "2b", 0, 0, 0.5], ["S", "2d", 0, 0.5, 0.75]], "relaxed_in": "r²SCAN", "starting_structure": "a calculated one from the Open Quantum Materials Database"}, "ground_state": {"method": "r²SCAN", "program": "our DFT code", "energy_above_hull_meV_per_atom": 8, "magnetic_order": "none"}, "notes_on_the_results": {"notes": ["Charges from +1 to −1 were calculated, in a supercell of 64 atoms whose images lie 10.2 Å apart. There, at one mean-value k-point, away from Γ, VASP relaxed ten defect structures with PBEsol, and then, with r²SCAN, the best at each charge that the defect held. A relaxation stops, often at its first step in the second functional, once it is predicted to gain under 4 meV more in the first or 8 meV in the second, and that gain is counted. One that runs out of steps may have up to 50 meV left. The size correction (after Kumagai and Oba) uses a static permittivity of 9.1 to 10.9 by axis. Of two sites it is on the one that is lowest at a charge of +1, by 0.03 eV in PBEsol. Its other charges were started only there, and on another site its levels may differ.", "VASP then ran HSE06 on two of the defect's structures and on the perfect cell, with the atoms held. Those are the states that were stable in r²SCAN or might become so, and the hybrid hasn't tested any other charge. The valence-band top is the perfect cell's highest level, moved by r²SCAN's step from its k-point to the true top, and the gap of 2.3 eV is HSE06's by our DFT code.", "As the Fermi level rises through the gap, the defect's charge goes from +1 to 0. (+1/0) is shallow: no deeper state of its electron was found, and a hydrogen-like model with a calculated band mass of 0.32 free-electron masses binds it by roughly 0.042 eV. No negative state was found to be stable in the gap.", "Counting from the valence-band top, the study from r²SCAN's energies, in the same gap, has (+1/0) shallow, about 0.042 eV from the conduction-band bottom by a hydrogen-like model.", "At a charge of +1, it has 4 Al at 1.96 Å, where C had 4 Al at 1.96 Å.", "In HSE06 some of the charge is in a band at a charge of 0, so that state is left out.", "At a charge of −1 the extra electrons spread widely from each of the search's usual starting structures that settled in PBEsol, whose conduction band lies too low. So three distorted starting structures were relaxed again at a k-point where that band lies 0.67 eV higher. None gave a settled structure with those electrons localised in the gap. A DX centre isn't ruled out.", "These further numbers aren't settled. A state at a charge of 0 isn't counted, since some of the charge is in a band. If it is counted, then by HSE06's own states, at +1 and 0, (+1/0) lies 0.30 eV inside the conduction band. The energy of so spread an electron depends on the cell. At its one k-point, the perfect crystal's lowest empty level lies 0.66 eV above the conduction-band bottom, and the electron gains up to 0.13 eV by exchange with itself."]}, "run_times": {"this_property": ["Our DFT code, r²SCAN single point (8 atoms, 75 k-points): 5 s on 4 vCPUs (AMD EPYC).", "Our DFT code, HSE06 single point with band energies (8 atoms, 75 k-points, bands at 2 k-points): 40 s on 16 vCPUs (AMD EPYC).", "Our DFT code, r²SCAN single point with band energies (8 atoms, 128 k-points, bands at 4 k-points): 7 s on 4 vCPUs (AMD EPYC).", "Our DFT code, r²SCAN DFPT Γ-point phonons, permittivity and Born charges with their ground state (8 atoms, 128 k-points, further k-points of its own for the field's response): 23 s on 16 vCPUs (AMD EPYC).", "pydefect, finite-size charge corrections, 10 runs: 2 to 3 s each on 4 vCPUs, summing to 21 s.", "Its runs, timed or not, include those on the perfect crystal, and the semilocal search for the defect's structures."]}}